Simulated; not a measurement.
{"formula": "FeSi4P4", "space_group": "P1", "property": "point defect", "of": {"defect": "O on P's site", "site": ["P", "1a", 0.7637, 0.6423, 0.5646]}, "method": {"name": "HSE06 supercell at one k-point, with the atoms held where r²SCAN left them after a search in PBEsol, and corrected for its size", "program": "VASP 6.6.1, with our DFT code for the band gap and the permittivities, and pydefect 0.10.1 for the correction"}, "notes": ["Only the nearest neighbours are listed, so longer bonds may be left out.", "The remaining notes are on the crystal's structure and ground state.", "The gap in r²SCAN is typically 20 to 30% too narrow, by our tests."], "values": {"host_band_gap_eV": 1.87}, "structure": {"cell": {"a": 4.873, "b": 5.545, "c": 6.06, "alpha": 85.34, "beta": 68.37, "gamma": 70.39}, "sites": [["Fe", "1a", 0, 0, 0], ["Si", "1a", 0.2385, 0.3382, 0.431], ["Si", "1a", 0.3458, 0.5999, 0.8853], ["Si", "1a", 0.681, 0.7771, 0.2165], ["Si", "1a", 0.8473, 0.9715, 0.6973], ["P", "1a", 0.1568, 0.0112, 0.3092], ["P", "1a", 0.3296, 0.2194, 0.7686], ["P", "1a", 0.6341, 0.3998, 0.1177], ["P", "1a", 0.7637, 0.6423, 0.5646]], "relaxed_in": "r²SCAN", "starting_structure": "a calculated one from the Materials Project"}, "ground_state": {"method": "r²SCAN", "program": "our DFT code", "energy_above_hull_meV_per_atom": 0, "magnetic_order": "none"}, "notes_on_the_results": {"notes": ["Charges from +1 to −1 were calculated, in a supercell of 63 atoms whose images lie 9.5 Å apart. There, at one mean-value k-point, away from Γ, VASP relaxed 13 defect structures with PBEsol, and then, with r²SCAN, the best at each charge that the defect held. A relaxation stops, often at its first step in the second functional, once it is predicted to gain under 4 meV more in the first or 8 meV in the second, and that gain is counted. One that runs out of steps may have up to 50 meV left. The size correction (after Kumagai and Oba) uses a static permittivity of 16.7 to 20.0 by axis. Of three sites it is on the one that is lowest at a charge of +1, by 0.43 and 0.57 eV in PBEsol. Its other charges were started only there, and on another site its levels may differ. Of the four sites that P has, only three were calculated.", "VASP then ran HSE06 on three of the defect's structures and on the perfect cell, with the atoms held. Those are the states that were stable in r²SCAN or might become so, and the hybrid hasn't tested any other charge. The valence-band top is the perfect cell's highest level, moved by r²SCAN's step from its k-point to the true top, and the gap of 1.9 eV is HSE06's by our DFT code.", "As the Fermi level rises through the gap, the defect's charge goes from +1 to 0, then −1. (+1/0) lies 1.37 eV above the valence-band top and 0.50 eV below the conduction-band bottom. (0/−1) lies 1.46 eV above the valence-band top and 0.41 eV below the conduction-band bottom.", "Counting from the valence-band top, the study from r²SCAN's energies, in the same gap, has (+1/0) at 1.40 eV; (0/−1) at 1.51 eV.", "At a charge of +1, it has 2 Si at 1.70 to 1.75 Å, where P had 4 Si at 2.25 to 2.31 Å (of which 2 Si are now 2.90 to 2.93 Å away), and lies 0.6 Å off the site. At a charge of 0, with one unpaired electron and 47% of the atoms' spin on one Fe, it has 2 Si at 1.69 to 1.73 Å, where P had 4 Si at 2.25 to 2.31 Å (of which 2 Si are now 2.85 to 2.91 Å away), and lies 0.7 Å off the site. At a charge of −1, it has 3 Si at 1.74 to 2.37 Å, where P had 4 Si at 2.25 to 2.31 Å (of which 1 Si is now 2.91 Å away), and lies 0.8 Å off the site.", "The charge 0 is stable by only 0.04 eV, which is within this method's error, so it may not be stable at all. HSE06 may make the gap of a non-magnetic compound of Fe far too wide, as it does pyrite's by over 1 eV, so levels may lie nearer one edge or both than is given."], "on_the_method": {"known_error": "Twenty donors' levels were 0.13 eV from measured ones on average, but the eight deeper than 0.1 eV were 0.3 off and the worst 1.2."}}, "run_times": {"this_property": ["Our DFT code, r²SCAN single point (9 atoms, 75 k-points): 10 s on 4 vCPUs (Intel Xeon 6975P-C).", "Our DFT code, HSE06 single point with band energies (9 atoms, 120 k-points, bands at 8 k-points): 3.6 min on 16 vCPUs (AMD EPYC).", "Our DFT code, r²SCAN single point with band energies (9 atoms, 150 k-points, bands at 4 k-points): 14 s on 4 vCPUs (Intel Xeon 6975P-C).", "Our DFT code, r²SCAN DFPT Γ-point phonons, permittivity and Born charges with their ground state (9 atoms, 120 k-points, further k-points of its own for the field's response): 60 s on 16 vCPUs (AMD EPYC).", "pydefect, finite-size charge corrections, 14 runs: 1 to 2 s each on 4 vCPUs (AMD EPYC), summing to 16 s.", "Its runs, timed or not, include those on the perfect crystal, and the semilocal search for the defect's structures."]}}